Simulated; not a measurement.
{"formula": "Sc2O3", "space_group": "R-3c", "property": "spin–orbit splittings at the band edges", "method": {"name": "r²SCAN with spin–orbit coupling", "program": "dft", "known_error": "In our tests on 11 semiconductors with no atom heavier than tellurium, r²SCAN's split-off energies were typically 5% under the measured ones (in Carrier and Wei, arXiv:cond-mat/0403409), while its gaps are usually too narrow, and its spin splittings have had only one test against measurement (Sakano et al., arXiv:1205.3005)."}, "notes": ["The bands, and so the gap, were made self-consistent with spin–orbit coupling, with no atom moved.", "The crystal has an inversion, which with time reversal keeps every level twofold, so no band's spins are split.", "Coordinates of k are in the reciprocal axes of the conventional cell.", "The remaining notes are on the crystal's structure and ground state.", "The gap in r²SCAN is typically 20 to 30% too narrow, by our tests."], "caution": "The crystal's structure or ground state is in some doubt; see the notes after the results.", "structure": {"cell": {"a": 5.333, "c": 14.222}, "sites": [["Sc", "12c", 0, 0, 0.1441], ["O", "18e", 0.2992, 0, 0.25]], "relaxed_in": "r²SCAN", "starting_structure": "a calculated one from the Materials Project"}, "values": {"r²SCAN_gap_without_the_coupling_eV": 4.75, "r²SCAN_gap_with_the_coupling_eV": 4.75, "valence_top_at": "Γ", "conduction_bottom_at": "near k = (0.29, 0.29, 0)", "valence_spin_splitting_meV": 0, "valence_spin_splitting_coefficient_α_eV_Å": 0, "conduction_spin_splitting_meV": 0, "conduction_spin_splitting_coefficient_α_eV_Å": 0}, "measured": ["Measured on Sc2O3 (Ia-3): band gap 5.7 eV.", "Measured on Sc2O3 (Ia-3): band gap 6.3 eV.", "Measured on Sc2O3 (bixbyite, Ia-3): band gap 6.3 eV."], "ground_state": {"method": "r²SCAN", "program": "dft", "energy_above_hull_meV_per_atom": 37, "magnetic_order": "none"}, "notes_on_the_results": {"notes": ["Without the coupling, the valence edge at Γ has three levels within 89 meV. With it, the second pair of levels there lies 79 meV lower than the first, and the third 107 meV lower. The closest fit to one threefold level has a split-off energy of 38 meV. That doesn't count as a value, since unrelated levels can fit so small an energy by chance.", "Without the coupling, the conduction edge isn't a threefold level that lies clear of the other bands, so it gets no split-off energy.", "The remaining notes are on the crystal's structure and ground state.", "The crystal lies 37 meV per atom above another structure of this formula, a measured one (COD 4501808) in space group Ia-3."]}, "run_times": {"this_property": ["r²SCAN+SOC single point with band energies (10 atoms, 108 k-points, with a search for the band edges over many further k-points): 8 s on 16 vCPUs (AMD EPYC)."]}}